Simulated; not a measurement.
{"formula": "K3VO2(SO4)2", "space_group": "P2_1", "property": "dielectric response", "method": {"name": "r²SCAN perturbation theory, at 0 K", "program": "dft", "known_error": "In our tests against measurements, in r²SCAN, electronic permittivities under 5, in transition metals' compounds, were typically 10% off (4 crystals), and static ones under 20 were 4% off (85, mostly measured at room temperature)."}, "notes": ["The indices and the reflectance, at normal incidence, hold well below the gap and above the vibrations, and the polarisability is by Clausius and Mossotti's relation. A single permittivity is a mean over directions, and the single index and the reflectance follow from the mean electronic permittivity. The principal indices are listed lowest first, and the birefringence is their spread.", "Tensors have x along a and y in the plane of a and b, and a Born tensor is that of the atom at its site's listed position, with a row for each direction of the field. An element's sites are numbered in the structure's order.", "The listed frequencies are harmonic, at Γ and transverse, with each degenerate set given once. Stability away from Γ wasn't calculated.", "The static permittivity is for a cell that keeps its shape, so it leaves out any part from a piezoelectric strain.", "The remaining notes are on the crystal's structure and ground state.", "In a chromate or an alkali metal's vanadate, the gap in r²SCAN can be too wide, as four were by 15 to 23% in our tests."], "structure": {"cell": {"a": 7.369, "b": 7.23, "c": 10.007, "beta": 104.27}, "sites": [["K", "2a", 0.0128, 0, 0.2333], ["K", "2a", 0.2856, 0.5651, 0.4508], ["K", "2a", 0.4157, 0.2628, 0.0901], ["V", "2a", 0.2497, -0.0112, 0.6462], ["S", "2a", 0.0525, 0.9662, 0.8452], ["S", "2a", 0.4642, 0.2995, 0.7537], ["O", "2a", 0.0572, 0.1334, 0.7586], ["O", "2a", 0.0788, 0.9517, 0.5121], ["O", "2a", 0.1198, 0.0033, 0.9912], ["O", "2a", 0.1294, 0.3751, 0.1923], ["O", "2a", 0.1938, 0.8403, 0.7964], ["O", "2a", 0.3268, 0.2379, 0.6162], ["O", "2a", 0.3611, 0.8499, 0.2794], ["O", "2a", 0.3783, 0.4535, 0.81], ["O", "2a", 0.4224, 0.8598, 0.6267], ["O", "2a", 0.4768, 0.1321, 0.8406]], "relaxed_in": "r²SCAN", "starting_structure": "a calculated one from the Materials Project"}, "values": {"static_permittivity": 5.65, "electronic_permittivity": 2.34, "ionic_permittivity": 3.31, "refractive_index": 1.53, "principal_refractive_indices": [1.515, 1.516, 1.554], "birefringence": 0.039, "reflectance_below_the_gap": 0.044, "electronic_polarisability_Å3_per_formula_unit": 19.0, "static_permittivity_tensor": [[6.29, 0, 0.2], [0, 5.3, 0], [0.2, 0, 5.35]], "electronic_permittivity_tensor": [[2.41, 0, -0.02], [0, 2.3, 0], [-0.02, 0, 2.3]], "born_charges_e": [{"site": "K1", "mean": 1.28, "tensor": [[1.24, -0.08, 0.04], [0, 1.34, -0.02], [-0.13, -0.03, 1.25]]}, {"site": "K2", "mean": 1.2, "tensor": [[1.28, 0.03, -0.1], [0.04, 1.17, 0], [0.03, 0.05, 1.14]]}, {"site": "K3", "mean": 1.23, "tensor": [[1.17, 0.01, 0.12], [0.02, 1.25, 0.18], [0.09, 0.16, 1.27]]}, {"site": "V", "mean": 3.08, "tensor": [[3.64, 0.12, 0.08], [0.18, 2.9, 0.01], [0.19, 0.14, 2.69]]}, {"site": "S1", "mean": 3.16, "tensor": [[3.57, 0.34, -0.38], [0.52, 2.36, 0], [-0.65, 0.26, 3.54]]}, {"site": "S2", "mean": 3.18, "tensor": [[3.33, 0.4, -0.03], [0.49, 3.52, 0.81], [-0.18, 0.29, 2.69]]}, {"site": "O1", "mean": -1.34, "tensor": [[-1.38, 0.05, 0.39], [-0.07, -1.4, 0.32], [0.38, 0.29, -1.23]]}, {"site": "O2", "mean": -1.22, "tensor": [[-1.27, -0.16, -0.79], [-0.22, -0.61, -0.19], [-0.83, -0.16, -1.79]]}, {"site": "O3", "mean": -1.26, "tensor": [[-0.94, -0.06, 0.1], [-0.13, -0.75, -0.15], [0.03, -0.28, -2.1]]}, {"site": "O4", "mean": -1.31, "tensor": [[-1.92, 0.57, -0.2], [0.47, -1.03, 0.06], [0.04, 0.03, -0.97]]}, {"site": "O5", "mean": -1.39, "tensor": [[-1.65, 0.15, 0.72], [0.06, -1.13, 0.16], [0.74, 0.06, -1.39]]}, {"site": "O6", "mean": -1.45, "tensor": [[-1.1, -0.63, -0.37], [-0.7, -1.92, -0.41], [-0.34, -0.27, -1.34]]}, {"site": "O7", "mean": -1.3, "tensor": [[-2.0, 0.3, 0.31], [0.48, -1.06, 0.05], [0.21, 0.05, -0.86]]}, {"site": "O8", "mean": -1.3, "tensor": [[-1.16, 0.26, 0.11], [0.41, -1.74, -0.47], [0.23, -0.38, -1.0]]}, {"site": "O9", "mean": -1.25, "tensor": [[-1.85, 0.71, 0.16], [0.69, -1.29, -0.08], [0.22, -0.11, -0.61]]}, {"site": "O10", "mean": -1.3, "tensor": [[-0.99, -0.28, -0.14], [-0.27, -1.61, 0.15], [-0.03, 0.27, -1.31]]}], "infrared_active_frequencies_cm-1": [44, 50, 53, 55, 55, 63, 69, 73, 76, 81, 82, 86, 90, 91, 102, 105, 108, 109, 111, 117, 118, 119, 127, 129, 132, 135, 136, 139, 140, 147, 148, 150, 151, 158, 158, 163, 169, 179, 179, 201, 206, 237, 244, 255, 255, 269, 272, 302, 303, 377, 378, 412, 413, 414, 415, 433, 435, 511, 514, 522, 526, 582, 582, 595, 596, 611, 612, 615, 615, 658, 666, 672, 677, 859, 864, 893, 897, 946, 952, 977, 980, 1020, 1021, 1035, 1041, 1175, 1176, 1183, 1189, 1235, 1240, 1257, 1274], "permittivity_that_each_adds": [0.1, 0.0, 0.03, 0.0, 0.16, 0.0, 0.01, 0.08, 0.08, 0.02, 0.25, 0.09, 0.03, 0.14, 0.04, 0.0, 0.22, 0.0, 0.02, 0.02, 0.07, 0.07, 0.04, 0.11, 0.18, 0.22, 0.08, 0.01, 0.05, 0.09, 0.15, 0.15, 0.0, 0.06, 0.04, 0.0, 0.04, 0.03, 0.03, 0.01, 0.02, 0.0, 0.0, 0.0, 0.0, 0.0, 0.0, 0.0, 0.01, 0.05, 0.05, 0.0, 0.0, 0.0, 0.0, 0.0, 0.0, 0.0, 0.02, 0.0, 0.0, 0.02, 0.0, 0.0, 0.01, 0.01, 0.01, 0.01, 0.0, 0.04, 0.01, 0.03, 0.0, 0.02, 0.0, 0.02, 0.01, 0.05, 0.0, 0.01, 0.02, 0.01, 0.01, 0.01, 0.0, 0.03, 0.04, 0.0, 0.0, 0.02, 0.0, 0.0, 0.02], "other_optical_frequencies_cm-1": [], "highest_polar_longitudinal_frequency_cm-1": 1295}, "ground_state": {"method": "r²SCAN", "program": "dft", "energy_above_hull_meV_per_atom": 7, "magnetic_order": "none"}, "notes_on_the_results": {"notes": ["Of the 3.31 that the ions add to the mean permittivity, 0.25 comes from the vibration at 82 cm⁻¹ (kinetic energy 47% K and 45% O). The lowest vibration that adds 0.1 or more is at 44 cm⁻¹ (47% O, 28% K and 17% V), and adds 0.10. The polar vibrations' mean frequency, weighted by what each adds and taken over inverse squares, is 102 cm⁻¹.", "The lowest optical vibration's kinetic energy is 47% O, 28% K and 17% V, and the highest one's 55% O and 45% S."]}, "run_times": {"this_property": ["r²SCAN DFPT Γ-point phonons, permittivity and Born charges with their ground state (32 atoms, 24 k-points, further k-points of its own for the field's response): 2.2 min on 16 vCPUs (AMD EPYC)."]}}